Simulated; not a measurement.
{"formula": "Mg2VWO6", "space_group": "P2_1/c", "property": "Bader charges", "method": {"name": "r²SCAN+U (U = 1 eV on V and 3 eV on W), with Bader's analysis of the density", "program": "our DFT code", "known_error": "In our tests on over 100 crystals, our DFT code's and VASP's mean charges of an element differed by 0.01 e in the median, and by about 0.3 e at most, in perchlorates, where our DFT code's match a calculation with all the electrons."}, "notes": ["Sites are numbered by element in the order of the structure's list, and are given only where an element's atoms differ by 0.05 e or more.", "A Bader charge is not an oxidation state: in a salt it's usually smaller, and in an alloy it also counts how the atoms share the space.", "Our own script averages the atoms' charges, and gives any maximum of the density on a bond between two like atoms of a non-metal or metalloid to those atoms.", "The values leave out spin–orbit coupling.", "The remaining notes are on the crystal's structure and ground state.", "The gap in r²SCAN+U may be too narrow, but a U on Mo or W can also open a gap in a crystal that is really a metal.", "The magnetic orders were compared without spin–orbit coupling, which is strong on W, and can change which is lowest.", "r²SCAN+U can choose the wrong magnetic order, or give one to a crystal that really has none."], "caution": "The crystal's structure or ground state is in some doubt; see the notes after the results.", "structure": {"cell": {"a": 5.155, "b": 5.27, "c": 9.129, "beta": 124.25}, "sites": [["Mg", "4e", 0.2483, 0.0469, 0.7471], ["V", "2a", 0, 0, 0], ["W", "2d", 0.5, 0, 0.5], ["O", "4e", 0.1083, 0.1841, 0.4338], ["O", "4e", 0.2689, 0.6914, 0.4332], ["O", "4e", 0.3754, 0.0725, 0.2508]], "relaxed_in": "r²SCAN+U (U = 1 eV on V and 3 eV on W)", "starting_structure": "a calculated one from the Alexandria database"}, "values": {"mean_charges_e": {"Mg": 1.77, "V": 1.95, "W": 2.86, "O": -1.39}, "charges_of_unlike_sites_e": {"O1": -1.38, "O2": -1.36, "O3": -1.43}, "mean_basin_volumes_Å3": {"Mg": 5.0, "V": 7.9, "W": 9.5, "O": 12.5}}, "ground_state": {"method": "r²SCAN+U", "program": "our DFT code", "energy_above_hull_meV_per_atom": 94, "magnetic_order": "antiferromagnetic"}, "notes_on_the_results": {"notes": ["The remaining notes are on the crystal's structure and ground state.", "Another structure of this formula, one from the Materials Project in space group R3, lies 17 meV per atom below the crystal.", "The lowest calculated mixture of competing phases rests on the fitted energy of W, with which that metal's compounds are usually off by 0.1 eV for each of its atoms, and seldom by over 0.3. Alloys and other metal-rich compounds of W are left out in r²SCAN+U, and one of them might lower the mixture."]}, "run_times": {"this_property": ["Our DFT code, r²SCAN+U single point with Bader charges (20 atoms, 200 k-points, spin-polarised): 43 s on 16 vCPUs (AMD EPYC)."]}}